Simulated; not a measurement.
{"formula": "La6MgCo2", "space_group": "Immm", "property": "relaxed structure and formation energy", "method": {"name": "r²SCAN", "program": "dft", "known_error": "On alloys and other crystals with few anions or none in our tests, it missed measured formation enthalpies by 0.05 eV per atom and volumes by 1.5% on average. Its competing phases and elements may have used any of our builds. Put on one zero, their energies agreed within 0.13 meV per atom in nine of ten, but about one magnetic run in fifty ended in another state."}, "notes": ["A learned potential took the relaxation's first steps, and DFT finished it. No distortion of lower symmetry was looked for, except any that an order of spins or orbitals brings, so the crystal may be unstable against one.", "The hull is built from a list of measured and predicted phases of these elements, in the same method. Most of those were relaxed by a learned potential and then loosely by DFT, which in a few left the potential's cell as it was.", "In our tests the cohesive energies of 22 transition metals missed by 0.4 eV per atom on average, and a compound carries its elements' errors in proportion.", "The states at the Fermi level are averaged over about 0.1 eV.", "A label such as La1 counts that element's sites, in the structure's order.", "The formation energy is relative to double hcp La, hcp Mg and ferromagnetic fcc Co (lower in r²SCAN than its usual form).", "Our list of phases has no other structure of this formula, so none was compared.", "r²SCAN puts the magnetic metals Cr, Fe and Co too low in energy beside many of their compounds, so one that has been made can seem unstable, most of all where that element is among its competing phases. In our tests, the formation energies of CoSb, Co₂P, Zr₂Co, HfCo₂, FeGe, FeSi and Cr₃Si lay about 0.1 to 0.2 eV per atom above measured ones, but those of Pt's alloys with Cr or Fe (CrPt₃, FePt, FePt₃ and Fe₃Pt) lay about as far below."], "structure": {"cell": {"a": 9.499, "b": 10.555, "c": 10.572}, "sites": [["La", "8l", 0, 0.2069, 0.2211], ["La", "8m", 0.3183, 0, 0.3282], ["La", "8n", 0.3014, 0.1723, 0], ["Mg", "2a", 0, 0, 0], ["Mg", "2c", 0.5, 0.5, 0], ["Co", "4g", 0, 0.2725, 0], ["Co", "4j", 0.5, 0, 0.1501]], "relaxed_in": "r²SCAN", "before_relaxation": {"source": "a calculated one from the Alexandria database", "space_group": "Immm", "cell": {"a": 9.549, "b": 10.425, "c": 10.61}, "sites": [["La", "8l", 0, 0.205, 0.225], ["La", "8m", 0.3175, 0, 0.3286], ["La", "8n", 0.2997, 0.1734, 0], ["Mg", "2a", 0, 0, 0], ["Mg", "2c", 0.5, 0.5, 0], ["Co", "4g", 0, 0.2796, 0], ["Co", "4j", 0.5, 0, 0.1418]]}}, "values": {"formation_energy_eV_per_atom": -0.04, "energy_above_hull_meV_per_atom": 31, "cohesive_energy_eV_per_atom": 3.9, "band_gap_eV": 0.0, "states_at_fermi_level_per_eV_per_atom": 1.14, "unenhanced_sommerfeld_coefficient_mJ_per_K2_per_mol_of_atoms": 2.7, "density_g_per_cm3": 6.11, "volume_Å3_per_atom": 29.44, "magnetic_order": "none", "dimensions_of_bonding": 3, "is_polar": false, "nearest_neighbours_Å": {"La–Co": 2.44, "Mg–Co": 2.88, "La–Mg": 3.2}, "neighbours": {"La1": "2 Co at 2.44 and 3.38 Å, 2 Mg at 3.20 and 3.67 Å and 8 La at 3.58 to 3.90 Å", "La2": "1 Co at 2.55 Å, 8 La at 3.45 to 3.92 Å and 1 Mg at 3.53 Å [2 more Co at 3.47 Å]", "La3": "3 Co (1 at 3.05 and 2 at 3.06 Å), 2 Mg at 3.39 and 3.94 Å and 8 La at 3.64 to 3.92 Å", "Mg1": "2 Co at 2.88 Å (180° apart) and 8 La (4 at 3.20 and 4 at 3.39 Å)", "Mg2": "12 La (4 at 3.53, 4 at 3.67 and 4 at 3.94 Å) [icosahedron]", "Co1": "4 La (2 at 2.44 and 2 at 3.05 Å, the nearest two 147° apart) and 1 Mg at 2.88 Å", "Co2": "8 La (2 at 2.55, 4 at 3.06 and 2 at 3.38 Å, the nearest two 85° apart) and 1 Co at 3.17 Å"}, "lowest_mixture_of_other_formulas": [{"formula": "La4Co", "space_group": "I4_1/amd", "share_of_atoms": 0.556, "formation_energy_eV_per_atom": -0.05, "structure_is_from": "Alexandria"}, {"formula": "LaCo", "space_group": "P6_3/mmc", "share_of_atoms": 0.222, "formation_energy_eV_per_atom": -0.07, "structure_is_from": "our own calculations"}, {"formula": "LaMg", "space_group": "Pm-3m", "share_of_atoms": 0.222, "formation_energy_eV_per_atom": -0.125, "structure_is_from": "the Materials Project"}], "energy_above_that_mixture_meV_per_atom": 31}, "notes_on_the_results": {"notes": ["The relaxed crystal is itself among the listed phases, one from Alexandria.", "No lower state came from starting with parallel or opposed spins."]}, "run_times": {"relaxation_and_ground_state": ["The learned potential PET-OMat, first guess at the structure, which DFT may not use (18 atoms): 7 s on 4 vCPUs (Intel Xeon).", "r²SCAN single point, 4 runs (18 atoms): from 45 s (96 k-points, light settings) to 71 s (3×3×3 k-mesh, spin-polarised) on 4 vCPUs, summing to 3.8 min.", "r²SCAN single point, 13 runs (spin-polarised, light settings): from 24 s (18 atoms, 96 k-points) to 2.2 min (36 atoms, 48 k-points) on 16 vCPUs (AMD EPYC), summing to 13 min.", "r²SCAN relaxation (18 atoms, 72 k-points, 6 steps): 2.8 min on 4 vCPUs (Intel Xeon Platinum 8488C).", "r²SCAN single point with band energies (18 atoms, 96 k-points, bands at 107 k-points): 4.8 min on 4 vCPUs (Intel Xeon Platinum 8223CL).", "Together these used 4.3 vCPU-hours."]}}